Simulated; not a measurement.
{"formula": "Ag3PO4", "space_group": "Pmn2_1", "property": "effective masses", "method": {"name": "r²SCAN without spin–orbit coupling or phonons, as the bare bands' conductivity masses, averaged over each edge's carriers at 300 K", "program": "The DFT code and BoltzTraP2 26.3.1"}, "notes": ["A carrier's mass is the harmonic mean over directions.", "The distance to the next band is the least at one k-point, among the states within 0.1 eV of the edge.", "Coordinates of k are in the reciprocal axes of the conventional cell.", "The remaining notes are on the crystal's structure and ground state.", "r²SCAN puts Cu's and Ag's filled d levels too high, so such a compound's gap is typically 0.8 to 1.5 eV too narrow, and can close."], "caution": "Some of these results are doubtful; see the notes after them.", "structure": {"cell": {"a": 6.976, "b": 5.809, "c": 5.454}, "sites": [["Ag", "2a", 0, 0.1972, 0], ["Ag", "4b", 0.2304, 0.615, 0.0356], ["P", "2a", 0, 0.8699, 0.5082], ["O", "2a", 0, 0.1296, 0.5685], ["O", "2a", 0, 0.8379, 0.2267], ["O", "4b", 0.1802, 0.7562, 0.6219]], "relaxed_in": "r²SCAN", "starting_structure": "a calculated one from the Alexandria database"}, "values": {"electron_mass_mₑ": 0.49, "electron_masses_by_direction_mₑ": {"along a": 0.45, "along b": 0.48, "along c": 0.54}, "electron_density_of_states_mass_mₑ": 0.48, "effective_density_of_conduction_states_at_300_K_per_cm3": 8.3e+18, "conduction_bottom_at": "Γ", "distance_to_the_next_conduction_band_eV": 2.49, "hole_mass_mₑ": 2.6, "hole_masses_by_direction_mₑ": {"along a": 1.3, "along b": 3.1, "along c": 15}, "hole_density_of_states_mass_mₑ": 8.4, "effective_density_of_valence_states_at_300_K_per_cm3": 6.1e+20, "valence_top_at": "zone-boundary point k = (0.5, 0.5, 0)", "distance_to_the_next_valence_band_eV": 0.0}, "ground_state": {"method": "r²SCAN", "program": "dft", "energy_above_hull_meV_per_atom": 24, "magnetic_order": "none"}, "notes_on_the_results": {"notes": ["Two bands meet at the valence top.", "The gap of these bands, 0.69 eV, is well under HSE06's with spin–orbit coupling, 1.78, so their edges may be other states than the real ones, or have other shapes.", "The remaining notes are on the crystal's structure and ground state.", "The crystal lies 24 meV per atom above another structure of this formula, one built by analogy with a form of Ag₃VO₄, in space group C2/c.", "Another structure of this formula, a measured one (COD 1007043) in space group P-43n, lies 12 meV per atom below the crystal."], "on_the_method": {"known_error": "These bands' gap is far from HSE06's, which our tests don't cover, and a light band's mass can then be off by a factor of two or more."}}, "run_times": {"this_property": ["r²SCAN single point with band energies, 5 runs (16 atoms, 96 k-points): from 14 s (bands at 54 k-points) to 26 s (bands at 320 k-points) on 16 vCPUs (AMD EPYC), summing to 1.7 min.", "r²SCAN single point with band energies, 2 runs (16 atoms, 96 k-points): 21 s (bands at 1 k-point) and 32 s (bands at 25 k-points) on 4 vCPUs (AMD EPYC).", "BoltzTraP2, band interpolation and Boltzmann transport (16 atoms, 7 bands, 575 irreducible k-points): 28 s on 4 vCPUs (AMD EPYC).", "Together these used 32 vCPU-minutes."]}}